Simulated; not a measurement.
{"reaction": "Si(OEt)4 → SiH(OEt)3 + MeCHO", "what": "β-Hydride elimination from OEt in tetraethoxysilane (TEOS), in the gas", "ligands": {"OEt": "ethoxo"}, "about": "Each species is calculated as one uncharged molecule in vacuum, in its lowest form found, whatever its form in a real solid, liquid or vapour. Molecules are chosen to fill series, and some have never been made.", "series": ["β-Hydride elimination from OEt in M(OEt)4, in the gas", "β-Hydride elimination from X in SiX4, in the gas", "β-Hydride elimination from OEt in Si(OEt)Z3, in the gas"], "method": {"program": "The DFT code, in Gaussian basis sets, with all electrons and scalar relativity (X2C).", "structures": "Shapes, conformers and spins were searched with the learned potential OrbMol-v2. The lowest few of each spin were then relaxed in PBE0-D3(BJ), which also gave the harmonic vibrations. That used x2c-TZVPPall on C and H, and the energies' basis on other atoms.", "energies": "Single points on those structures, each with a search for lower electronic states, in x2c-TZVPPall (quadruple zeta from K on) with added diffuse functions, and with no counterpoise correction. Open shells are unrestricted, and so is a singlet where that lowers it. Each species has the spin that is lowest in ωB97M-V, which is the main method. ωB97M(2) is a double hybrid.", "CCSD(T)": "On restricted Hartree–Fock orbitals, in x2c-TZVPPall, plus MP2's change on going to x2c-QZVPPall with added diffuse functions. Hf to Hg instead have cc-pwCVTZ-PP and cc-pwCVQZ-PP, with core potentials. The valence is correlated, with any shells just under it, and the rest is frozen. It isn't extrapolated to a complete basis.", "thermal_terms": "An ideal gas at 1 bar, of rigid rotors with PBE0-D3(BJ)'s unscaled harmonic vibrations. The entropy of modes under about 100 cm⁻¹ is damped by Grimme's formula. Only one conformer counts, so entropies and free energies of floppy molecules are rough. All the methods share these terms, and the spin–orbit shift.", "charges_and_bond_orders": "Intrinsic charges and spin populations come from the DFT code's own form of intrinsic atomic orbitals, and bond orders are Wiberg–Mayer indices in similar orbitals.", "spin_orbit_coupling": "Only degenerate radicals' first-order lowering is counted, from their PBE0 orbitals, or for a free atom from the DFT code's built-in PBE atom."}, "check_against_measurements": "This kind of step is unchecked, as the check had no such case. On 16 measured enthalpies of reductive elimination (of H2, CH4, SiH4 or a halogen, mostly from groups 13 and 14), ωB97M-V is off by a mean of 11 kJ/mol (3.7%), and passes the marks that were set beforehand.", "check_of_the_search": "Of 139 random reactions that were searched again, with 2.5 times the effort and other random starts, 0 of 263 species and 2 of 32 saddles came out over 4 kJ/mol lower. The largest fall in a barrier was 41 kJ/mol (13%). The reaction enthalpies moved by a mean of 0.1 kJ/mol (0.04%). That leaves out 1 whose repeat hadn't ended.", "products_less_reactants": {"enthalpy_at_298_K_kJ_per_mol": {"ωB97M-V": 185.9, "PBE0-D3(BJ)": 186.7, "r²SCAN-D4": 185.7, "ωB97M(2)": 181.3, "CCSD(T)": 186.0}, "agreement": "The 5 values agree on its sign. They span 5 kJ/mol, or 3% of ωB97M-V's.", "its_parts_kJ_per_mol": {"ωB97M-V electronic energy": 204.7, "spin–orbit shift": 0.0, "PBE0-D3(BJ) zero-point energy": -21.2, "heating to 298 K": 2.4}, "PBE0-D3(BJ)_entropy_at_298_K_J_per_mol_K": 203, "ωB97M-V_Gibbs_energy_at_1_bar_kJ_per_mol": {"298 K": 126, "500 K": 83, "700 K": 41}, "D3(BJ)_dispersion's_part_of_PBE0's_value_kJ_per_mol": 15.2}, "barrier": {"path": "One step, in the reactant's spin, in which a hydrogen moves from the ligand's β carbon to the centre, through a four-membered ring. No other mechanism was searched, and one may be faster.", "search": "It's the lowest found in 48 tries with the learned potential OrbMol-v2, refined in PBE0-D3(BJ). Only the potential's own saddle, which lies close by, was followed downhill to both sides.", "check_against_measurements": "This reaction counts as unchecked, as the check had too few cases like it. A check on 9 measured activation energies (of β-hydride elimination from alkyls of B, Al and Ga, and of the decay of SiH4, Si2H6 and GeH4) missed its marks, as only 5 gave a saddle in PBE0. With ωB97M-V added for such saddles, 9 of the same cases give one, and ωB97M-V is off by a mean of 10 kJ/mol (6.3%), and most on Si2H6, whose saddle lies under its products. Its changes between like molecules are 83% off, and too few are clear for a verdict.", "from_the_separate_reactants_to_the_saddle_without_tunnelling": {"enthalpy_at_298_K_kJ_per_mol": {"ωB97M-V": 302.9, "PBE0-D3(BJ)": 294.0, "r²SCAN-D4": 283.7, "ωB97M(2)": 304.6, "CCSD(T)": 310.6}, "agreement": "The 5 values agree on its sign. They span 27 kJ/mol, or 9% of ωB97M-V's.", "its_parts_kJ_per_mol": {"ωB97M-V electronic energy": 319.2, "spin–orbit shift": 0.0, "PBE0-D3(BJ) zero-point energy": -15.1, "heating to 298 K": -1.2}, "PBE0-D3(BJ)_entropy_at_298_K_J_per_mol_K": -1, "ωB97M-V_Gibbs_energy_at_1_bar_kJ_per_mol": {"298 K": 303, "500 K": 303, "700 K": 302}, "D3(BJ)_dispersion's_part_of_PBE0's_value_kJ_per_mol": 0.7}, "saddle_in_PBE0-D3(BJ)": {"imaginary_wavenumber_cm⁻¹": 488, "breaking": [{"bond": "C–H", "length_Å": 1.575, "order": 0.3}, {"bond": "Si–O", "length_Å": 2.106, "order": 0.24}], "forming": [{"bond": "Si–H", "length_Å": 1.582, "order": 0.47}], "moving_hydrogen's_intrinsic_charge_e": -0.14, "centre's_intrinsic_charge_e": 1.66, "atoms_Å": "Si 0.000 0.000 0.000; C -1.354 -3.057 0.598; C -1.961 -1.859 -0.092; O -0.970 -1.074 -0.740; H -0.686 -2.737 1.400; H -0.785 -3.663 -0.109; H -2.138 -3.680 1.035; H -2.517 -1.249 0.623; H -2.650 -2.179 -0.878; C -1.188 0.910 3.684; C -0.214 0.907 2.531; O -0.724 0.111 1.488; H -0.806 1.517 4.507; H -2.152 1.315 3.373; H -1.347 -0.106 4.051; H -0.050 1.935 2.177; H 0.760 0.519 2.849; C 2.403 -2.182 -0.807; C 2.647 -0.785 -0.289; O 1.537 -0.282 0.432; H 2.154 -2.861 0.012; H 1.582 -2.186 -1.525; H 3.299 -2.558 -1.305; H 3.484 -0.777 0.414; H 2.883 -0.113 -1.114; C 0.779 2.783 -1.913; C 0.086 1.459 -1.826; O 0.729 0.376 -1.940; H 0.972 2.963 -2.976; H 0.156 3.594 -1.535; H 1.734 2.756 -1.391; H -0.297 1.525 -0.300; H -0.981 1.479 -2.107"}}, "rates": {"method": "Transition-state theory for this one path, with no tunnelling or recrossing. It's capped where the step or its reverse would outrun the collisions of hard spheres 5 Å across. It's the forward rate alone, in the high-pressure limit, so a small molecule at a reactor's pressure can be far slower, and a surface far faster. The rates aren't checked against measurements, and an error of 10 kJ/mol changes one 8-fold at 300 °C. The methods share their entropies, whose error can be tenfold too, and isn't in the spread.", "200 °C": {"log10_of_the_rate_per_s": {"ωB97M-V": -20.4, "PBE0-D3(BJ)": -19.4, "r²SCAN-D4": -18.3, "ωB97M(2)": -20.6, "CCSD(T)": -21.3}, "spread_across_methods_in_powers_of_ten": 3.0, "in_ωB97M-V": {"set_by": "the saddle", "ΔH_kJ_per_mol": 303, "log10_of_the_prefactor_of_exp(−ΔH/RT)_per_s": 13.0}}, "300 °C": {"log10_of_the_rate_per_s": {"ωB97M-V": -14.5, "PBE0-D3(BJ)": -13.6, "r²SCAN-D4": -12.7, "ωB97M(2)": -14.6, "CCSD(T)": -15.2}, "spread_across_methods_in_powers_of_ten": 2.5, "in_ωB97M-V": {"set_by": "the saddle", "ΔH_kJ_per_mol": 303, "log10_of_the_prefactor_of_exp(−ΔH/RT)_per_s": 13.1}}, "400 °C": {"log10_of_the_rate_per_s": {"ωB97M-V": -10.3, "PBE0-D3(BJ)": -9.6, "r²SCAN-D4": -8.8, "ωB97M(2)": -10.4, "CCSD(T)": -10.9}, "spread_across_methods_in_powers_of_ten": 2.1, "in_ωB97M-V": {"set_by": "the saddle", "ΔH_kJ_per_mol": 302, "log10_of_the_prefactor_of_exp(−ΔH/RT)_per_s": 13.2}}}, "species": [{"species": "Si(OEt)4", "name": "tetraethoxysilane (TEOS)", "formula": "C8H20O4Si", "spin": "singlet", "starts_relaxed": {"by the learned potential": 56, "by DFT, until clearly higher": 2}, "in_PBE0-D3(BJ)": {"bonds_to_the_centre": [{"ligand": "OEt", "count": 4, "distances_Å": {"Si–O": 1.626}, "bond_order": 0.77, "relaxed_force_constant_N_per_m": 489, "ligand's_intrinsic_charge_e": -0.45}], "angles_degrees": {"O–Si–O": [106, 116]}, "centre's_charge_e": {"intrinsic": 1.79, "Bader": 3.27}, "dipole_moment_D": 0.0, "highest_filled_level_eV": -7.91, "orbital_gap_eV": 7.79, "zero_point_energy_kJ_per_mol": 752.5, "entropy_at_298_K_J_per_mol_K": 553, "strongest_harmonic_infrared_bands_[cm⁻¹,km/mol]": [[1110, 154], [1158, 882], [1197, 378], [3045, 242], [3130, 239]], "atoms_Å": "Si 0.000 0.000 0.000; C -1.758 -2.895 0.261; C -2.169 -1.579 -0.359; O -1.061 -0.865 -0.877; H -1.094 -2.735 1.112; H -1.236 -3.518 -0.467; H -2.639 -3.437 0.611; H -2.694 -0.959 0.374; H -2.849 -1.749 -1.197; C 0.301 2.648 2.104; C -0.336 1.300 2.350; O -0.865 0.736 1.164; H 0.659 3.073 3.044; H 1.149 2.560 1.422; H -0.419 3.341 1.665; H 0.389 0.610 2.792; H -1.172 1.396 3.048; C 2.075 -2.613 -0.633; C 2.338 -1.355 0.162; O 1.159 -0.848 0.762; H 1.633 -3.384 0.000; H 1.391 -2.417 -1.460; H 3.010 -3.000 -1.045; H 3.038 -1.558 0.975; H 2.783 -0.586 -0.477; C -0.607 2.862 -1.730; C 0.167 1.634 -2.152; O 0.766 0.978 -1.049; H 0.041 3.563 -1.201; H -1.019 3.367 -2.607; H -1.433 2.595 -1.069; H -0.486 0.935 -2.683; H 0.980 1.910 -2.828"}}, {"species": "SiH(OEt)3", "name": "triethoxysilane", "formula": "C6H16O3Si", "spin": "singlet", "starts_relaxed": {"by the learned potential": 56, "by DFT, until clearly higher": 3}, "in_PBE0-D3(BJ)": {"bonds_to_the_centre": [{"ligand": "H", "count": 1, "distances_Å": {"Si–H": 1.477}, "bond_order": 0.85, "relaxed_force_constant_N_per_m": 291, "ligand's_intrinsic_charge_e": -0.19}, {"ligand": "OEt", "count": 1, "distances_Å": {"Si–O": 1.638}, "bond_order": 0.76, "relaxed_force_constant_N_per_m": 465, "ligand's_intrinsic_charge_e": -0.46}, {"ligand": "OEt", "count": 2, "distances_Å": {"Si–O": 1.627}, "bond_order": 0.78, "relaxed_force_constant_N_per_m": 492, "ligand's_intrinsic_charge_e": -0.45}], "angles_degrees": {"H–Si–O": [105, 109, 114], "O–Si–O": [106, 109, 114]}, "centre's_charge_e": {"intrinsic": 1.55, "Bader": 3.15}, "dipole_moment_D": 1.48, "highest_filled_level_eV": -8.09, "orbital_gap_eV": 7.94, "zero_point_energy_kJ_per_mol": 585.5, "entropy_at_298_K_J_per_mol_K": 493, "strongest_harmonic_infrared_bands_[cm⁻¹,km/mol]": [[854, 162], [883, 151], [1112, 124], [1143, 532], [1197, 219]], "atoms_Å": "Si 0.000 0.000 0.000; H 0.454 0.347 1.362; C -0.401 -3.471 0.043; C -0.992 -2.346 0.861; O -1.145 -1.167 0.091; H -1.019 -3.671 -0.833; H -0.344 -4.384 0.640; H 0.606 -3.219 -0.294; H -0.368 -2.148 1.742; H -1.985 -2.620 1.227; C -2.861 1.097 -1.835; C -2.042 1.636 -0.687; O -0.686 1.239 -0.801; H -2.445 1.429 -2.788; H -2.867 0.007 -1.818; H -3.892 1.451 -1.767; H -2.464 1.299 0.266; H -2.056 2.729 -0.683; C 1.876 0.370 -3.000; C 1.369 -0.787 -2.173; O 1.344 -0.455 -0.793; H 1.930 0.088 -4.054; H 2.873 0.665 -2.670; H 1.211 1.229 -2.902; H 0.371 -1.090 -2.512; H 2.025 -1.655 -2.282"}}, {"species": "MeCHO", "name": "acetaldehyde", "formula": "C2H4O", "smiles": "CC=O", "spin": "singlet"}], "run_times": ["search over shapes, conformers and spins, with the learned potential OrbMol-v2, 3 runs (7 to 33 atoms): 18 to 231 s each on 4 vCPUs (AMD EPYC, Intel Xeon).", "PBE0-D3(BJ) relaxations and vibrations, in the DFT code (33 atoms): 114 s on 16 vCPUs (AMD EPYC).", "single points in four functionals, with PBE0's charges and bond orders, in the DFT code, 2 runs (33 atoms): 91 to 96 s each on 16 vCPUs (AMD EPYC).", "PBE0-D3(BJ) relaxations and vibrations, in the DFT code (26 atoms): 118 s on 8 vCPUs (AMD EPYC).", "single points in four functionals, with PBE0's charges and bond orders, in the DFT code (26 atoms): 97 s on 8 vCPUs (AMD EPYC).", "PBE0-D3(BJ) relaxations and vibrations, in the DFT code (7 atoms): 23 s on 4 vCPUs (AMD EPYC).", "single points in four functionals, with PBE0's charges and bond orders, in the DFT code (7 atoms): 18 s on 4 vCPUs (AMD EPYC).", "CCSD(T) in a triple-zeta basis, and MP2 in a quadruple-zeta one, in the DFT code, 2 runs (26 to 33 atoms): 26 to 48 s each on one H200.", "CCSD(T) in a triple-zeta basis, and MP2 in a quadruple-zeta one, in the DFT code (7 atoms): 10 s on 4 vCPUs (AMD EPYC).", "search for the saddle point, with the learned potential OrbMol-v2 (33 atoms): 1,127 s on 4 vCPUs (AMD EPYC).", "PBE0-D3(BJ) saddle search and vibrations, in the DFT code (33 atoms): 107 s on 16 vCPUs (AMD EPYC).", "CCSD(T) in a triple-zeta basis, and MP2 in a quadruple-zeta one, in the DFT code (33 atoms): 47 s on one H100."]}